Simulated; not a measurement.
{"defect": "a vacancy of O", "passivant": "2 F", "place": "5.6 Å into the amorphous SiO₂ from interface 1, strained Si₀.₇₅Ge₀.₂₅(001) under SiO₂", "stack": "SiO₂ on strained Si₀.₇₅Ge₀.₂₅(001)", "series": ["the passivants of one O vacancy (at O153, a vacancy of O) in a stack of SiO₂ on strained Si₀.₇₅Ge₀.₂₅(001), by the passivant", "2 F at the O vacancy of amorphous SiO₂ in a stack of SiO₂ on strained Si₀.₇₅Ge₀.₂₅(001), by its depth at interface 1, strained Si₀.₇₅Ge₀.₂₅(001) under SiO₂"], "model": "The clean cell has 208 atoms and is 10.9 × 10.9 Å in the plane. It repeats 18 Å of Si₀.₇₅Ge₀.₂₅ and 12 Å of amorphous SiO₂, with no vacuum. In the plane the Si₀.₇₅Ge₀.₂₅ has r²SCAN's lattice constant of Si (a = 5.444 Å). The alloy is ordered, but its atoms that bond to the film's anions are all Si, and so are those that bear H. Its band edges are those of a 16-atom cell of another order, which in r²SCAN lay within 0.06 eV (about 10% of the gap) of the mean of six random 64-atom ones. The film is one small, fully bonded network of about 2.2 g/cm³, which stands in for the glass. The channel's atoms with one, two and three bonds to O number 2, 5 and 2 at interface 1, and 2, 5 and 0 at interface 2. The cell has the bonds of a model of SiO₂ on Si(001). That is one of 48 networks that were annealed by switching bonds under a model of springs, with six H atoms on chosen sorts of site. The learned potential PET-MAD relaxed the lowest, and r²SCAN chose among eight for a low energy, a clean gap, a small field in the channel and a usual density. The cell was aged until 47 anneals and pushes with PET-MAD proposed nothing that r²SCAN put 0.01 eV lower. r²SCAN then relaxed its atoms and its period. A real interface has many local structures, and this is only one. The disorder of so small a cell leaves a built-in field of about 0.5 V/nm in the film, in HSE06, which shifts its levels with depth. The alloy's order has two planes of pure Si and two of half Ge in turn, which a trend with depth will follow. The three planes beside interface 2 have no Ge.", "method": "Plane-wave PAW DFT in our DFT code, with waves that fade out about a cutoff of 510 eV and end at 561, the one k-point (¼, ¼, ¼) and 0.01 eV of Gaussian smearing. The meta-GGA r²SCAN and the screened hybrid HSE06 each relaxed all the atoms, at a fixed lattice. The learned potential PET-MAD, which knows no charge, relaxed 48 starts of the bare defect and 52 with the passivant, and proposed their forms. Rough neutral single points, and then the relaxed states' orbitals, suggested which charges could be stable with the Fermi level between about -1.7 and 2.4 eV on HSE06's scale below. No charge past ±4 was tried, nor past ±2 in a cell that differs from the clean one only by an O atom or an added H. r²SCAN relaxed the likeliest forms, and any that were built by rule, with the charge +2, +1 or 0 when bare and 0 with the passivant. In each charge that the bare defect or the passivated one held, it also relaxed any new form among the lowest two that another learned potential found from those forms and 32 or more distortions. For the bare and the passivated defect that search had two rounds, whose starts and forms are counted together, repeats included. The second had more and other distortions, and handed up to twice as many forms to r²SCAN. HSE06 relaxed the lowest of them, and further starts. Each charge's lowest state was then solved again with a free spin and a search for lower electronic states. A charge counts only if it stays at the defect, and its periodic images are removed by this study's own solution of Komsa and Pasquarello's model for layered dielectrics. The single points are only of the charges that HSE06 holds. So small a cell can't show a shallow level. A layer's band edges are calculated apart, in the same functional on a k-mesh, and lined up by the potential at its inner atoms. They are the bulk material's, and lack a thin layer's confinement, though a monolayer's are those of the lone sheet. A crystal's have r²SCAN's shift from spin–orbit coupling, which nothing else has, and a glass's lie in the tails of its bands. No energy has vibrations or temperature.", "known_errors": "Against 10 measured activation energies of H₂'s reaction with dangling bonds and of the H's loss, with zero-point terms, HSE06 was 0.35 eV off on average (16% of their size). That missed our marks, but beat predicting no change between like cases. The others' mean misses were: HISS 0.36 eV (17%), r²SCAN 0.39 eV (18%). At the Si and Ge of a channel, its barriers counted from H₂ in the gas were on average 0.33 eV too low (21%), and its energies to free an H atom 0.48 eV too high (18%). Some of the measured barriers count from H₂ dissolved in the oxide, which could move that first error by 0.1 eV (6%) either way. Those are all in Si, SiGe, SiC or SiO₂, and no other material's, passivant's or step's energy was checked. r²SCAN's anharmonic X–H stretches were on average 2.6% from 12 measured ones, some of them on free surfaces. That failed our check, as it did no better between like cases than predicting no change. Against 10 measured levels of dangling bonds at Si and SiC under SiO₂, HSE06 was 0.58 eV off on average (28% of the gap). That failed our check, as it did no better between like cases than predicting no change. On Si its +1/0 levels were on average 0.31 eV too low (28%), and its 0/−1 levels 0.13 eV too high (12%). On SiC those of a C adatom over a second-layer C, which may not be the measured centre, were 2.01 eV too high (62%). Against 46 measured levels of main-group defects in bulk crystals, placed in the middle of such stacks' channels, HSE06 gave a value for 43, and was 0.13 eV off on average (7% of the gap). That missed our marks, but beat predicting no change between like cases. Against 24 measured levels of transition metals placed likewise, HSE06 was 0.18 eV off on average (13% of the gap). That passed our check. Against 9 measured levels in insulators, which are less surely assigned, HSE06 gave a value for 7, and was 0.54 eV off on average (8% of the insulator's calculated gap), mostly too low. That missed our marks, but beat predicting no change between like cases. Against 36 measured valence offsets at insulators, HSE06 was 0.73 eV off on average (36% of their size), mostly too low. That missed our marks, but beat predicting no change between like cases. HSE06's isotropic hyperfine couplings were a median of 22% from 9 measured ones. That missed our marks, but beat predicting no change between like cases. A 4×4 k-mesh moved r²SCAN's formation energies of seven defects by up to 0.03 eV (about 1%) in a stack on Si that is 12 Å wide, and a Si vacancy's by 0.18 eV (about 5%) in one of 11 Å. The search for forms had one round unless the method says two, and it can miss a lower one, above all in a glass. After one round, a harder search put some charge over 0.1 eV lower in r²SCAN in 18 of 70 random defects, by 0.55 eV on average (19% of those formation energies) and up to 1.3. After two, a third round did so in 8 of 50 others, by 0.47 eV on average (23% of those formation energies) and up to 1.0. A state with fewer than two unpaired electrons had our DFT code's light search for lower electronic states, and its standard one lowered none of 180 such states. In 139 defects, VASP's r²SCAN levels on the same structures differed by 0.02 eV on average (0.8% of the first layer's HSE06 gap). In 73 cases drawn at random, a wider search from another seed found a passivated form over 0.1 eV lower in r²SCAN for 21, by up to 3.44 eV (74% of its binding energy). In 69 cases, VASP's r²SCAN binding energy on the same structures differed by 0.03 eV on average (0.5%).", "notes": ["The lone interstitial: In HSE06's charge −1 it brings the new bond Si136–F209.", "Bare: Other charges were tried only in r²SCAN, which gave none that HSE06 took up. This cell can't show a shallow level.", "Bare: The defect may have further levels in its own layer's wider gap, since a charge whose orbital lies in the bands of Si₀.₇₅Ge₀.₂₅ can't be kept on it here.", "With the passivant: No other charge was run, as no form had an orbital at the defect that could take one in that range. This cell can't show a shallow level.", "With the passivant: The defect may have further levels in its own layer's wider gap, since a charge whose orbital lies in the bands of Si₀.₇₅Ge₀.₂₅ can't be kept on it here.", "With the passivant: In charge 0 it lies 5.6 Å into the amorphous SiO₂ from interface 2, strained Si₀.₇₅Ge₀.₂₅(001) under SiO₂."], "conventions": "Edges, levels and orbitals count from each functional's own valence edge of Si₀.₇₅Ge₀.₂₅, where that layer comes nearest to the bare defect, though a lone interstitial inside that layer counts from the edge at its own place. A built-in field makes that edge vary with depth, which moves any energy that changes the charge. A binding energy is what it takes to remove the passivant, and a reaction energy is negative where passivation gives energy off. An energy at an edge or at mid-gap has the Fermi level there in Si₀.₇₅Ge₀.₂₅, and each defect in its lowest held charge. Atoms keep their numbers in the clean stack, added ones follow those, and z runs across the layers. Each near atom is at its periodic image nearest the defect, so a bond may cross the cell's edge. An IAO charge is an atom's charge in our DFT code's intrinsic atomic orbitals.", "band_edges_eV": {"HSE06": {"Si₀.₇₅Ge₀.₂₅": {"valence": 0.0, "conduction": 0.91}, "amorphous SiO₂": {"valence": -4.08, "conduction": 3.4}}, "HISS": {"Si₀.₇₅Ge₀.₂₅": {"valence": 0.0, "conduction": 1.17}, "amorphous SiO₂": {"valence": -4.6, "conduction": 3.95}}, "TASK": {"Si₀.₇₅Ge₀.₂₅": {"valence": 0.0, "conduction": 0.84}, "amorphous SiO₂": {"valence": -3.87, "conduction": 4.62}}, "r²SCAN": {"Si₀.₇₅Ge₀.₂₅": {"valence": 0.0, "conduction": 0.57}, "amorphous SiO₂": {"valence": -3.47, "conduction": 2.9}}, "G₀W₀ from HSE06, in the bulk crystal, on HSE06's scale, with no like correction to the defect's levels": {"known_error": "G₀W₀'s edges aren't shown to be better than the hybrids'. It has no vertex terms or vibrations, its gap of Si is 1.41 eV, or 26% over the 1.12 measured at room temperature, and a start from r²SCAN made seven crystals' gaps 6 to 15% narrower.", "Si₀.₇₅Ge₀.₂₅": {"valence": -0.55, "conduction": 0.63}}}, "binding_energy_eV": {"against 2 free F atoms": {"with both in charge 0": {"HSE06": 11.06, "HISS": 11.6, "r²SCAN": 11.44}, "at the valence edge": {"HSE06": 11.06, "HISS": 11.6, "r²SCAN": 11.44}, "at mid-gap": {"HSE06": 11.06, "HISS": 11.6, "r²SCAN": 11.44}, "at the conduction edge": {"HSE06": 11.06, "HISS": 11.6, "r²SCAN": 11.44}}, "against 2 separate atoms of interstitial F, as found at one place 5.3 Å into the amorphous SiO₂": {"at the valence edge, where HSE06 gives that the charge −1": {"HSE06": 5.61, "r²SCAN": 4.94}, "at mid-gap, where HSE06 gives that the charge −1": {"HSE06": 4.7, "r²SCAN": 4.37}, "at the conduction edge, where HSE06 gives that the charge −1": {"HSE06": 3.78, "r²SCAN": 3.8}}}, "reaction_energy_at_mid-gap_eV": {"exchanging atoms with F₂ molecules": {"HSE06": -9.51, "HISS": -10.31, "r²SCAN": -9.73}, "from 2 HF, giving off H₂": {"HSE06": -3.7, "HISS": -4.23, "r²SCAN": -4.09}}, "effect on the gap of Si₀.₇₅Ge₀.₂₅": {"bare, it is neutral across the gap; with the passivant, it is neutral across the gap": ["HSE06", "HISS", "r²SCAN"]}, "lowest_held_charges_as_the_Fermi_level_rises_through_that_gap": {"bare": {"HSE06": ["0"], "HISS": ["0"], "TASK": ["0"], "r²SCAN": ["0"]}, "passivated": {"HSE06": ["0"], "HISS": ["0"], "r²SCAN": ["0"]}}, "charge_transition_levels_eV": {"bare": "No deep level was found.", "passivated": "No deep level was found."}, "agreement_of_the_functionals": {"spread_of_the_binding_energy_at_mid-gap": "0.54 eV, or 5% of HSE06's binding energy", "all_give_the_reaction_with_the_elements_one_sign": true, "all_give_one_effect_on_the_gap": true}, "bare_at_mid-gap_in_HSE06": [{"charge": "0", "net_spin_moment_mu_B": 0, "atoms": [{"atom": "Si118", "bonds_angstrom": {"O176": 1.612, "O194": 1.644, "O159": 1.651, "Si137": 2.52}, "bond_angles_degrees": [105.8, 106.0, 107.3, 107.6, 107.8, 121.7], "iao_charge": 1.4, "iao_charge_in_the_clean_stack": 1.86}, {"atom": "Si137", "bonds_angstrom": {"O198": 1.631, "O193": 1.637, "O201": 1.648, "Si118": 2.52}, "bond_angles_degrees": [102.2, 102.5, 109.4, 109.5, 112.9, 120.2], "iao_charge": 1.4, "iao_charge_in_the_clean_stack": 1.85}], "distances_across_the_defect_angstrom": {"Si118–Si137": 2.52}, "new_bonds_angstrom": {"Si118–Si137": 2.52}, "largest_move_of_a_host_atom_angstrom": {"within 5 Å": 0.43, "beyond": 0.41}, "included_correction_for_periodic_images_eV": 0.0}], "passivated_in_HSE06": [{"charge": "0", "net_spin_moment_mu_B": 0, "atoms": [{"atom": "F209", "bonds_angstrom": {"Si118": 1.577}, "iao_charge": -0.54}, {"atom": "F210", "bonds_angstrom": {"Si137": 1.574}, "iao_charge": -0.54}, {"atom": "Si118", "bonds_angstrom": {"F209": 1.577, "O159": 1.593, "O176": 1.597, "O194": 1.622}, "bond_angles_degrees": [106.2, 106.4, 107.8, 111.0, 111.4, 113.5], "iao_charge": 1.91, "iao_charge_in_the_clean_stack": 1.86}, {"atom": "Si137", "bonds_angstrom": {"F210": 1.574, "O198": 1.603, "O201": 1.604, "O193": 1.612}, "bond_angles_degrees": [106.6, 106.7, 107.6, 108.1, 111.6, 116.0], "iao_charge": 1.92, "iao_charge_in_the_clean_stack": 1.85}], "distances_across_the_defect_angstrom": {"Si118–Si137": 4.73}, "new_bonds_angstrom": {"Si118–F209": 1.58, "Si137–F210": 1.57}, "largest_move_of_a_host_atom_angstrom": {"within 5 Å": 1.36, "beyond": 0.22}, "included_correction_for_periodic_images_eV": 0.0, "near_atoms_angstrom": {"Si118": [0.72, 0.33, 1.34], "O176": [1.48, 0.62, -0.04], "F210": [-0.8, -0.37, -1.44], "O194": [0.38, -1.25, 1.49], "O159": [-0.55, 1.27, 1.52], "F209": [1.73, 0.72, 2.49], "Si121": [3.0, 0.89, -0.49], "Si137": [-1.66, -1.25, -2.43], "Si116": [0.33, -2.17, 2.83], "O193": [-1.69, -2.74, -1.82], "O179": [0.68, 2.4, -2.87], "O198": [-3.13, -0.61, -2.51], "O201": [-1.02, -1.1, -3.89], "O195": [3.81, 1.56, 0.72], "O146": [1.36, -1.47, 3.87], "O199": [3.45, 2.75, 3.12], "Si112": [4.52, 2.26, 2.0], "Si139": [2.85, -1.86, 4.34], "O185": [1.36, 2.45, 4.78], "Si129": [2.45, 3.48, 4.15], "O160": [3.7, -0.64, 4.97]}}], "higher_forms_with_the_passivant": {"charge 0": {"r²SCAN": [{"eV_higher": 0.31, "net_spin_moment_mu_B": 0, "new_bonds_angstrom": {"Si118–F210": 1.58, "Si137–F209": 1.6}}]}}, "binding_energy_in_a_second_code_eV": {"about": "r²SCAN single points on the same structures, against 2 free F atoms, with both cells in charge 0 and no correction for their images.", "VASP 6.6.1": 11.4, "our DFT code": 11.44}, "run_times": ["r²SCAN relaxation in our DFT code, 24 runs (207 to 209 atoms): 37 to 365 s each on 16 vCPUs (AMD EPYC, AMD EPYC 9755, Intel Xeon).", "search of the defect's forms with the learned potential PET-MAD, 6 runs (207 to 209 atoms): 130 to 485 s each on 16 vCPUs (AMD EPYC, Intel Xeon).", "r²SCAN single point with a search for lower states in our DFT code, 3 runs (207 to 209 atoms): 95 to 149 s each on 16 vCPUs (AMD EPYC).", "r²SCAN rough single points on the proposed forms in our DFT code, 9 runs (207 to 209 atoms): 33 to 121 s each on 16 vCPUs (AMD EPYC, AMD EPYC 9755).", "relaxations with a learned potential, and not DFT, 6 runs (207 to 209 atoms): 4 to 14 s each on one shared H100.", "HSE06 relaxation in our DFT code, 2 runs (207 to 208 atoms): 221 to 366 s each on 16 vCPUs (AMD EPYC, AMD EPYC 9755).", "HSE06 single point with a search for lower states in our DFT code, 2 runs (208 to 209 atoms): 34 to 35 s each on one H100.", "HSE06 single point with a search for lower states in our DFT code (207 atoms): 554 s on 32 vCPUs (AMD EPYC).", "HISS single point with a search for lower states in our DFT code (207 atoms): 1,538 s on 32 vCPUs (Intel Xeon).", "HISS single point with a search for lower states in our DFT code (208 atoms): 58 s on one H200.", "TASK single point with a search for lower states in our DFT code, 2 runs (207 to 208 atoms): 91 to 103 s each on 16 vCPUs (AMD EPYC).", "r²SCAN relaxation in our DFT code, 5 runs (209 atoms): 12 to 18 s each on one H100.", "r²SCAN single point with a search for lower states in our DFT code (209 atoms): 11 s on one H100.", "HSE06 relaxation in our DFT code (209 atoms): 21 s on one H100.", "HISS single point with a search for lower states in our DFT code (209 atoms): 50 s on one H100.", "HSE06 relaxation in our DFT code (209 atoms): 14 s on one H200.", "HSE06 single point with a search for lower states in our DFT code (209 atoms): 32 s on one H200."]}